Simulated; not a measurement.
{"material": "amorphous SiO₂/largely crystalline HfO₂ with an oxide layer of 75% Ti and 25% Eu", "family": "dipole layers between amorphous silica and largely crystalline hafnia", "design": {"dopant": "Eu", "codopant": "Ti", "share": 75}, "added_cations_1e14_per_cm2": {"Eu": 1.81, "Ti": 5.44}, "method": "Learned potentials made this structure. NEP89 quenched the two films, and PET-MAD relaxed them, and then, with every mass set to 25 u, melted the middle of the stack at 5000 K, held it at 3200 K for 4.5 ps, cooled it to 1400 K in 9 ps and then to 100 K, and relaxed it. r²SCAN in VASP at 420 eV (PAW, Γ point, dipole correction) then relaxed it for up to 12 steps, towards 0.12 eV/Å. Atoms tagged 0 stayed where the potentials put them, and those tagged 2 moved as one body. A threshold shift is the vacuum step of a blank, which is the same stack with a layer of HfO₂, less this stack's. The learned potential is poor for open 4f shells, so it melted Y in place of Eu, and only the DFT relaxation tells the two apart. There Eu is trivalent, with its 4f electrons held in the core, so their levels are left out of the gap. Our DFT code has no PAW file of Eu, Gd or Yb with 4f in the core, so VASP calculated these cells. The undoped ones are our DFT code's.", "check_against_measurements": "This method missed its check: for six elements, differences between mean shifts were 0.32 V off, where 0.25 was allowed and predicting no change gives 0.44. That supports a large change's direction, and not its size. The other quantities are unchecked. No measured shift was compared for Eu. Measured with Ti alone, in other stacks: about +0.25 V for 1 nm of its oxide (Maeng et al., Applied Physics Letters 96, 082905, 2010).", "limits": "There is no silicon channel, gate metal or fixed charge, and the layer was put at the interface by hand. The potentials have no explicit long-range electrostatics. PET-MAD's energies favour large dipoles more than r²SCAN's do, so it probably exaggerates differences between layers. The slab's free faces can set its gap. The melt's height is fixed by an assumed volume for each oxide, which the added thickness mostly repeats.", "note": "This is one small glass. Its step scatters from glass to glass by 0.6 to 1.2 V, depending on the layer, so only the mean of many is a prediction. A state's shares are of its weight inside VASP's PAW spheres, and another division would give other shares.", "zero_of_the_shifts": "The blank only adds HfO₂ to HfO₂, which should shift nothing, yet its vacuum step lies 0.26 ± 0.05 V from that of the stack with no layer, for an unknown cause. So the zero of these shifts is unsure by about that much, and those from the blank were mostly more negative than the measured ones. This layer's mean shift is negative from the blank and positive from the stack with no layer, so the calculation doesn't show which way it moves a threshold.", "threshold_shift_of_all_cells_V": {"mean": -0.197, "standard_error": 0.057, "cells": 125, "mean_from_the_stack_with_no_layer": 0.061}, "r2SCAN": {"vacuum_step_hafnia_less_silica_eV": -0.983, "slab_gap_eV": 3.148, "highest_filled_state_shares": {"O": 0.92, "Si": 0.0, "Hf": 0.08, "Ti": 0.0, "Eu": 0.0}, "lowest_empty_state_shares": {"O": 0.08, "Si": 0.0, "Hf": 0.05, "Ti": 0.86, "Eu": 0.01}, "threshold_shift_V": -0.661, "largest_force_left_eV_per_angstrom": 0.202, "dopants": {"Eu": {"effective_coordination_number": 5.53, "oxygen_bond_angstrom": 2.328, "share_of_its_oxygens_on_Si": 0.27, "share_of_its_oxygens_on_Hf": 0.73}, "Ti": {"effective_coordination_number": 4.18, "oxygen_bond_angstrom": 1.867, "share_of_its_oxygens_on_Si": 0.3, "share_of_its_oxygens_on_Hf": 0.7}}, "Si_O_Si_bridges": 42, "oxygens_on_one_Si": 12, "O_O_bonds": 0}, "structure_from_the_learned_potentials": {"cell_angstrom": [10.5, 10.5, 29.0], "elements": "O Si Si O O Si Si O O Si O O Si O O O O O Si O O O O O O O O O Si O O Si O O O Si Si O O O Si O O O Si O O Si O O Si Si Si O Si O O O O Si O O Si Si Si O Si Si O O O O O O Hf O Hf Hf O O O O Hf Hf O Hf O O O O O O Hf Hf O O Hf Hf O O Hf O O Hf Hf O O O O Hf Hf O O Hf O O Hf O O O O O Hf O O Hf O Hf O Hf O O O O Hf O O O Hf O O O O Hf Ti O Ti O O Ti O Ti O O O O Ti O Eu Eu O O O O Ti O O", "tags": "01110100000101101000111101010101000000001111011110100011100101011101100111221122212122111222121122112212222111121121112212121211122222121122112111111111111111111111111", "positions_angstrom": [[0.079, 10.281, 7.698], [7.641, 5.615, 10.847], [5.214, 4.922, 12.666], [0.92, 3.727, 9.85], [1.404, 2.57, 7.494], [6.067, 3.88, 8.883], [5.028, 10.358, 7.062], [2.867, 2.865, 5.384], [10.083, 4.404, 7.717], [9.795, 4.608, 6.106], [2.537, 8.238, 8.466], [7.327, 4.604, 9.62], [1.362, 2.436, 5.872], [8.639, 8.558, 12.152], [4.598, 0.649, 11.083], [9.0, 10.304, 5.539], [7.357, 7.138, 10.354], [5.268, 10.115, 8.641], [1.043, 3.939, 8.294], [8.203, 4.44, 5.755], [8.781, 9.192, 9.431], [4.218, 5.937, 11.876], [0.741, 1.921, 11.764], [0.685, 8.428, 10.534], [4.459, 1.349, 6.758], [2.663, 8.081, 12.243], [0.972, 0.906, 5.482], [4.449, 8.369, 10.501], [0.024, 10.211, 6.06], [1.297, 4.404, 12.295], [4.045, 9.175, 6.529], [4.566, 2.288, 10.997], [6.815, 3.069, 7.538], [0.403, 8.743, 5.539], [2.076, 5.134, 7.899], [9.358, 0.05, 8.75], [3.682, 5.298, 8.121], [0.218, 3.483, 5.345], [10.279, 6.094, 5.656], [7.656, 1.917, 5.419], [3.482, 7.208, 11.152], [0.411, 7.003, 12.816], [5.066, 5.074, 14.269], [3.069, 2.829, 10.91], [0.621, 7.326, 6.279], [4.861, 5.07, 9.297], [8.749, 2.989, 11.69], [5.186, 9.817, 10.246], [6.674, 9.668, 10.835], [2.228, 7.192, 6.068], [1.06, 8.342, 12.192], [4.264, 2.882, 6.23], [7.805, 0.562, 6.284], [8.265, 0.832, 7.829], [9.669, 1.697, 11.409], [5.534, 2.599, 9.748], [6.733, 5.219, 12.174], [6.435, 10.212, 6.28], [4.238, 3.925, 7.487], [1.788, 2.792, 15.416], [4.31, 6.599, 7.367], [2.344, 6.551, 10.106], [3.308, 7.849, 7.077], [1.543, 3.214, 11.247], [1.272, 7.617, 9.226], [9.727, 1.09, 9.913], [7.058, 3.302, 5.967], [7.925, 8.624, 10.709], [2.779, 2.57, 16.714], [5.545, 3.432, 5.35], [0.199, 7.421, 7.864], [8.936, 0.71, 12.463], [9.981, 7.112, 19.931], [4.304, 3.993, 19.961], [4.207, 3.747, 22.129], [0.325, 3.75, 23.603], [8.13, 7.509, 17.114], [3.049, 8.237, 16.738], [5.623, 5.502, 21.646], [3.093, 5.497, 21.841], [2.767, 0.246, 23.651], [4.35, 9.722, 17.686], [6.871, 1.996, 23.229], [9.812, 5.335, 18.865], [8.344, 5.497, 21.841], [6.872, 8.996, 23.229], [1.494, 0.171, 19.347], [4.637, 2.174, 18.201], [9.932, 5.224, 14.588], [8.016, 7.246, 23.653], [5.576, 3.75, 23.601], [5.62, 2.0, 21.644], [3.216, 4.034, 18.159], [1.622, 8.995, 23.231], [7.145, 5.88, 16.025], [9.792, 3.669, 19.972], [1.622, 5.496, 23.231], [4.208, 7.247, 22.13], [3.592, 9.559, 14.911], [1.955, 10.295, 16.651], [1.622, 1.996, 23.229], [0.326, 0.25, 23.602], [2.1, 2.598, 19.111], [9.459, 3.747, 22.129], [9.458, 7.249, 22.129], [0.325, 7.252, 23.605], [0.371, 2.001, 21.645], [0.231, 2.758, 15.846], [9.703, 1.444, 17.905], [1.15, 5.808, 16.032], [6.0, 5.392, 19.51], [3.094, 8.996, 21.841], [1.542, 7.689, 15.551], [8.269, 0.036, 18.414], [8.017, 0.246, 23.652], [1.234, 4.99, 18.011], [8.751, 9.685, 13.819], [7.511, 0.8, 16.726], [2.766, 7.244, 23.654], [3.093, 1.999, 21.84], [6.873, 8.909, 18.028], [8.344, 8.998, 21.841], [3.022, 0.825, 18.186], [2.768, 3.746, 23.655], [1.994, 8.1, 18.442], [9.457, 0.248, 22.128], [4.178, 0.279, 20.007], [5.39, 9.22, 19.442], [8.891, 4.008, 17.381], [4.207, 0.248, 22.128], [5.575, 0.251, 23.602], [0.373, 5.502, 21.647], [8.344, 1.998, 21.839], [5.575, 7.25, 23.604], [0.462, 8.85, 19.411], [0.372, 9.0, 21.645], [9.762, 6.331, 16.918], [5.166, 4.948, 17.683], [6.872, 5.496, 23.231], [5.622, 9.0, 21.646], [4.947, 7.264, 19.802], [9.475, 8.926, 17.977], [8.018, 3.746, 23.653], [0.3, 1.894, 19.565], [5.115, 5.858, 16.001], [7.73, 6.177, 18.767], [1.95, 10.24, 14.795], [8.078, 3.035, 14.972], [9.774, 0.372, 15.161], [8.549, 4.664, 15.815], [2.032, 4.324, 14.983], [10.312, 5.356, 12.749], [6.698, 0.489, 19.589], [5.176, 3.196, 12.306], [6.844, 3.506, 19.613], [0.701, 9.525, 13.253], [9.193, 1.763, 16.101], [9.57, 0.174, 20.059], [7.322, 2.171, 13.103], [6.016, 9.8, 15.817], [2.116, 1.528, 14.429], [3.206, 6.001, 16.679], [7.906, 8.571, 15.399], [5.09, 7.641, 16.123], [5.723, 2.15, 19.673], [9.164, 5.569, 11.374], [6.965, 0.162, 14.009]]}, "structure_after_r2SCAN": {"cell_angstrom": [10.5, 10.5, 29.0], "elements": "O Si Si O O Si Si O O Si O O Si O O O O O Si O O O O O O O O O Si O O Si O O O Si Si O O O Si O O O Si O O Si O O Si Si Si O Si O O O O Si O O Si Si Si O Si Si O O O O O O Hf O Hf Hf O O O O Hf Hf O Hf O O O O O O Hf Hf O O Hf Hf O O Hf O O Hf Hf O O O O Hf Hf O O Hf O O Hf O O O O O Hf O O Hf O Hf O Hf O O O O Hf O O O Hf O O O O Hf Ti O Ti O O Ti O Ti O O O O Ti O Eu Eu O O O O Ti O O", "tags": "01110100000101101000111101010101000000001111011110100011100101011101100111221122212122111222121122112212222111121121112212121211122222121122112111111111111111111111111", "positions_angstrom": [[0.079, 10.281, 7.698], [7.672, 5.583, 10.695], [5.267, 4.815, 12.5], [0.907, 3.654, 9.833], [1.404, 2.57, 7.494], [6.053, 3.837, 8.838], [5.028, 10.358, 7.062], [2.867, 2.865, 5.384], [10.083, 4.404, 7.717], [9.795, 4.608, 6.106], [2.537, 8.238, 8.466], [7.34, 4.513, 9.542], [1.362, 2.436, 5.872], [8.657, 8.356, 12.024], [4.646, 0.579, 11.071], [9.0, 10.304, 5.539], [7.338, 7.082, 10.168], [5.268, 10.115, 8.641], [1.043, 3.939, 8.294], [8.203, 4.44, 5.755], [8.805, 9.177, 9.389], [4.262, 5.874, 11.804], [1.026, 1.616, 11.565], [0.625, 8.219, 10.506], [4.459, 1.349, 6.758], [2.594, 7.915, 12.2], [0.972, 0.906, 5.482], [4.437, 8.329, 10.505], [0.024, 10.211, 6.06], [1.41, 4.132, 12.245], [4.045, 9.175, 6.529], [4.62, 2.195, 10.866], [6.815, 3.069, 7.538], [0.403, 8.743, 5.539], [2.076, 5.134, 7.899], [9.358, 0.05, 8.75], [3.682, 5.298, 8.121], [0.218, 3.483, 5.345], [10.279, 6.094, 5.656], [7.656, 1.917, 5.419], [3.49, 7.13, 11.112], [0.418, 6.588, 12.667], [5.094, 4.835, 14.095], [3.165, 2.775, 10.622], [0.621, 7.326, 6.279], [4.876, 5.027, 9.29], [9.26, 2.973, 11.944], [5.202, 9.746, 10.227], [6.695, 9.582, 10.789], [2.228, 7.192, 6.068], [0.961, 7.997, 12.146], [4.264, 2.882, 6.23], [7.805, 0.562, 6.284], [8.265, 0.832, 7.829], [9.908, 1.566, 11.422], [5.606, 2.489, 9.643], [6.786, 5.162, 12.038], [6.435, 10.212, 6.28], [4.238, 3.925, 7.487], [1.796, 2.472, 15.17], [4.31, 6.599, 7.367], [2.416, 6.468, 10.007], [3.308, 7.849, 7.077], [1.666, 3.032, 11.12], [1.284, 7.538, 9.187], [9.713, 1.135, 9.875], [7.058, 3.302, 5.967], [7.933, 8.533, 10.608], [2.784, 2.202, 16.458], [5.545, 3.432, 5.35], [0.199, 7.421, 7.864], [9.044, 0.546, 12.311], [9.981, 6.784, 19.607], [4.309, 3.646, 19.653], [4.209, 3.389, 21.794], [0.327, 3.392, 23.269], [8.162, 7.223, 16.867], [3.053, 7.893, 16.494], [5.625, 5.144, 21.311], [3.095, 5.139, 21.506], [2.769, -0.112, 23.317], [4.333, 9.391, 17.422], [6.873, 1.638, 22.895], [9.842, 4.99, 18.579], [8.346, 5.14, 21.506], [6.874, 8.638, 22.895], [1.497, -0.166, 19.068], [4.646, 1.831, 17.9], [9.936, 4.874, 14.355], [8.018, 6.888, 23.318], [5.578, 3.392, 23.266], [5.622, 1.642, 21.309], [3.228, 3.672, 17.876], [1.624, 8.637, 22.896], [7.15, 5.645, 15.796], [9.818, 3.322, 19.662], [1.624, 5.138, 22.897], [4.21, 6.89, 21.796], [3.606, 9.273, 14.697], [1.929, 9.957, 16.43], [1.624, 1.638, 22.894], [0.328, -0.108, 23.268], [2.115, 2.258, 18.83], [9.461, 3.389, 21.794], [9.46, 6.891, 21.795], [0.327, 6.894, 23.271], [0.373, 1.643, 21.311], [0.237, 2.503, 15.588], [9.699, 1.142, 17.667], [1.155, 5.476, 15.75], [6.024, 5.06, 19.209], [3.096, 8.638, 21.506], [1.559, 7.358, 15.309], [8.281, -0.288, 18.131], [8.019, -0.112, 23.317], [1.237, 4.643, 17.708], [8.797, 9.476, 13.685], [7.494, 0.562, 16.513], [2.768, 6.886, 23.319], [3.095, 1.641, 21.505], [6.891, 8.585, 17.755], [8.346, 8.64, 21.506], [3.025, 0.486, 17.933], [2.77, 3.388, 23.32], [2.0, 7.757, 18.187], [9.459, -0.11, 21.793], [4.184, -0.073, 19.702], [5.402, 8.878, 19.139], [8.898, 3.669, 17.14], [4.209, -0.11, 21.794], [5.577, -0.107, 23.267], [0.375, 5.144, 21.312], [8.346, 1.64, 21.505], [5.577, 6.892, 23.27], [0.464, 8.52, 19.12], [0.374, 8.642, 21.31], [9.764, 5.994, 16.639], [5.175, 4.59, 17.418], [6.874, 5.138, 22.896], [5.624, 8.642, 21.312], [4.968, 6.919, 19.467], [9.5, 8.622, 17.67], [8.02, 3.388, 23.319], [0.326, 1.557, 19.279], [5.109, 5.586, 15.802], [7.736, 5.863, 18.48], [1.935, 9.922, 14.597], [8.015, 2.795, 14.787], [9.774, 0.142, 15.005], [8.542, 4.42, 15.592], [2.108, 4.005, 14.777], [10.254, 4.904, 12.501], [6.704, 0.126, 19.3], [5.212, 3.119, 12.139], [6.861, 3.192, 19.308], [0.563, 9.18, 13.194], [9.161, 1.554, 15.921], [9.58, -0.178, 19.744], [7.358, 1.978, 12.898], [5.962, 9.551, 15.551], [2.108, 1.207, 14.18], [3.219, 5.707, 16.448], [7.93, 8.317, 15.165], [5.075, 7.37, 15.884], [5.756, 1.812, 19.358], [9.212, 5.481, 11.094], [7.01, -0.025, 13.77]]}, "run_times": ["melt and quench of 2 cells with the learned potential PET-MAD, 64 runs (167 atoms): 2,162 to 5,588 s each on 4 vCPUs (AMD EPYC, Intel Xeon).", "r²SCAN relaxation in VASP, 128 runs (167 atoms): 905 to 18,581 s each on 16 vCPUs (AMD EPYC, Intel Xeon).", "HSE06 single point in VASP, 4 runs (167 atoms): 1,545 to 2,309 s each on 16 vCPUs (AMD EPYC)."]}